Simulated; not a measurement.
{"formula": "CrCo2Os", "space_group": "Cmcm", "property": "orbital make-up of the electronic states", "method": {"name": "r²SCAN, with Löwdin's projections of the states", "program": "our DFT code", "known_error": "In our tests on 61 crystals, our DFT code and VASP agreed within 0.05 eV on a centre and 1 point on a share nine times in ten, but another choice of orbitals often changes a share by 10 to 60% of itself, and typically moves a centre by 0.1 eV, or by 0.3 for an early metal's d and 0.7 for a metal's p."}, "notes": ["Our DFT code projects the states on free atoms' orbitals, made orthogonal by Löwdin's method, and our own script averages over energy, so counts and shares are approximate.", "A shell's centre is the mean energy of the middle 80% of its filled states, over all its element's atoms, and its marks are the means around their 10% and 90% points. Its count includes its share of the bonds, so a formally empty shell has one too.", "Energies are from the Fermi level, and states are counted down to −12 eV, or −17 for Cr 3d. A shell may have gaps between its marks, so its centre is a mean and needn't be a level. Weight in a distant band can pull a mark far out, and the centre too.", "Densities of states are of both spins, and are converged to about 5%, except beside narrow peaks and in dips. Those at the Fermi level are averaged over about 0.1 eV, so beside a steep edge they take in its tail.", "The rest of the states lies in shells that aren't named, such as most elements' outer s, or in no orbital, as between the atoms. Most metals' empty p shells aren't projected on, so their neighbours' counts and shares take in part of that weight.", "These states are calculated without spin–orbit coupling, which would split Os 5d.", "The remaining notes are on the crystal's structure and ground state.", "r²SCAN puts the magnetic metals Cr, Fe and Co too low in energy beside many of their compounds, so one that has been made can seem unstable, most of all where that element is among its competing phases.", "r²SCAN can give a metal moments that are too large, or that the real one lacks, and can choose the wrong order."], "values": {"filled_shells": {"Cr 3d": {"electrons_per_atom": 5.0, "centre_eV": -2.51, "lower_mark_eV": -5.0, "upper_mark_eV": -0.6}, "Co 3d": {"electrons_per_atom": 7.8, "centre_eV": -2.45, "lower_mark_eV": -4.6, "upper_mark_eV": -0.7}, "Os 5d": {"electrons_per_atom": 7.0, "centre_eV": -3.42, "lower_mark_eV": -5.5, "upper_mark_eV": -1.0}}, "states_at_the_fermi_level_per_eV_per_atom": 0.55, "mean_states_per_eV_per_atom_in_ranges_from_the_fermi_level": {"−1.5 to 0 eV": 1.32, "−0.3 to 0 eV": 0.82, "0 to 0.3 eV": 0.53, "0 to 1.5 eV": 0.94}, "shares_at_the_fermi_level_percent": {"Co 3d": 41, "Os 5d": 23, "Cr 3d": 22, "the rest": 13}, "states_at_the_fermi_level_per_eV_per_atom_of_its_element": {"Cr 3d": 0.49, "Co 3d": 0.45, "Os 5d": 0.51}}, "structure": {"cell": {"a": 5.165, "b": 8.951, "c": 4.126}, "sites": [["Cr", "4c", 0, 0.1659, 0.25], ["Co", "8g", 0.2513, 0.9206, 0.25], ["Os", "4c", 0, 0.6654, 0.25]], "relaxed_in": "r²SCAN", "starting_structure": "a calculated one from the Open Quantum Materials Database"}, "ground_state": {"method": "r²SCAN", "program": "our DFT code", "energy_above_hull_meV_per_atom": 112, "magnetic_order": "ferrimagnetic"}, "notes_on_the_results": {"notes": ["Within 1.5 eV of the Fermi level the density of states, per eV and atom and averaged over about 0.1 eV, is highest (1.75) at −1.45 eV. Within 1.5 eV of the Fermi level it is lowest (0.52) at +0.10 eV."]}, "run_times": {"this_property": ["Our DFT code, r²SCAN single point with density of states (8 atoms, 576 k-points, 3,600-point k-mesh for the density of states, spin-polarised): 81 s on 16 vCPUs (Intel Xeon)."]}}